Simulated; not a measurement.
{"fragment": "Ta(N(CH3)2)(NH3)", "formula": "TaC2H9N2", "face": "ε-TaN(10-11)", "about": "Part of a network of reactions for the thermal atomic layer deposition of TaN on itself. The slab was cut from the crystal at rev-vdW-DF2's lattice (a = 5.210, c = 2.913 Å), and is 9.2 Å thick, with its lowest 58% of atoms held and N outermost. In rev-vdW-DF2 it had the lowest surface energy of 12 endings with the film's own formula, of 4 low-index faces that aren't polar, each in its smallest cell. In rev-vdW-DF2's tests of this slab with Cl, CO and an adatom, a finer k-mesh than the energies' moved an energy of adsorption by up to 0.02 eV (0.7%), a wider cell (where the site was the same) by 0.006 eV (0.3%), and more held layers by 0.03 eV (1.1%), where the percentages are of those energies' mean size. Vibrations are taken on a rigid slab, so by the reduced mass the stretch of a bond to one of its N, other than H's, can be a quarter or more too low. The film is taken to be this form of the crystal, though it may grow in another, or be amorphous.", "method": "Plane-wave PAW DFT. rev-vdW-DF2 made the structures and vibrations, from starts that learned potentials proposed, and r²SCAN+rVV10, optB88-vdW and RPBE are single points on those structures. optB88-vdW is close kin to rev-vdW-DF2, so their agreement shows little, and RPBE has no dispersion, so it binds large fragments too weakly. A star marks what is adsorbed. Each fragment is alone in its cell on a clean face, where a film that grows is crowded and rough. Energies are electronic, with no zero-point energy unless they say so. The slab is Ta48N48, with its lowest 56 atoms held, in a cell of 1.12 nm² by 27.5 Å, with a dipole correction. Its k-mesh is 2×2 shifted for structures and 3×3 shifted for energies, which are extrapolated from a Gaussian smearing of 0.2 eV. Each energy had a search for lower electronic states. rev-vdW-DF2's also tested for a magnet, and the other methods have spin only where it found one. Free molecules and solids were relaxed in rev-vdW-DF2 too, in cells and meshes of their own, and each method has one cutoff for them and the slab. Atoms count as bonded within 1.22 times the sum of their covalent radii plus 0.1 Å, and hollows of different stacking aren't told apart. Wavenumbers are with the slab held still, so by the reduced mass the stretch of a bond to one of its atoms is too low, by up to about half where that atom is much the lighter.", "search": "The learned potential PET-MAD relaxed 112 starts, which were made by docking it at random sites. It then tried 96 changes to the lowest. Another learned potential relaxed 144 more starts. DFT relaxed 5 of the proposed structures.", "known_errors": ["Against 9 binding energies of H, O and small molecules on Ru, Rh and Ir, derived from measurements, the mean absolute error was 0.33 eV (29% of the mean size) in rev-vdW-DF2, 0.49 (43%) in r²SCAN+rVV10, 0.33 (29%) in optB88-vdW and 0.29 (25%) in RPBE. In rev-vdW-DF2, all of them were too strong. RPBE's error is mostly that of NH₃ and two alkanes, which it binds too weakly or not at all. In rev-vdW-DF2, 7 differences between them of over 0.2 eV (0.61 on average) were 25% off, and 100% had the right sign. So rev-vdW-DF2 missed our pass mark (0.2 eV and 25%, with differences under 50% off and 85% right in sign). Trends between faces are barely tested. No measured case had a halogen, a precursor or a large ligand, or was on Mo or a compound.", "In all 26 whole reactions that were checked against tabulated enthalpies (of metal halides, carbonyls and RuO₄), all four methods put the way from the gaseous precursor to the film too far uphill, by a mean 1.6 to 1.9 eV a molecule (47% to 57% of the mean size). Their spread doesn't show this error, and how it's shared among the steps is unknown.", "A random 75 early fragments were searched again, about three times as hard and from another seed. In rev-vdW-DF2 that found a state over 0.1 eV lower (3% of a mean formation energy) in 6 of them, by at most 0.8 eV. The larger ones among them had had about 50 to 65 starts on PET-MAD, where later ones have 112."], "first_starts_that_became_something_else_on_PET-MAD": {"Ta(N(CH3)2)(NH2)* + H*": 1, "Ta(NH3)* + N(CH3)2*": 1, "TaH(N(CH3)2)(NH2)*": 1, "Ta(N(CH3)2)* + NH3*": 1}, "formation_energy_eV": {"reaction": "Ta(solid) + 2 CH4(g) + 2 NH3(g) → Ta(N(CH3)2)(NH3)* + 2.5 H2(g)", "rev-vdW-DF2": -0.12, "r²SCAN+rVV10": -0.07, "optB88-vdW": -0.29, "RPBE": 1.34, "range": "1.63 eV, 358% of their mean size (0.22 eV without RPBE)", "signs": "differ, but only by RPBE's"}, "in_rev-vdW-DF2": {"bonded": "Ta to 2 N and 4 Ta", "bonds_to_the_slab_Å": {"Ta1–N(s)": [2.07, 2.07], "Ta1–Ta(s)": [2.87, 2.87, 3.19, 3.34]}, "own_bonds_Å": {"Ta1–N6": 2.02, "C2–N6": 1.46, "N6–C7": 1.46, "Ta1–N11": 2.3}, "bader_charge_e": 0.99, "bader_charges_e": {"Ta1": 1.48, "C2": 0.32, "N6": -1.16, "C7": 0.32, "N11": -1.1}, "work_function_eV": {"clean": 4.28, "with_it": 2.94}, "d_band_centre_of_the_bonded_atoms_when_clean_eV": 0.95, "largest_move_of_a_slab_atom_Å": 0.18, "wavenumbers_cm-1": "54 67 75 85 98 119 129 148 159 211 227 235 284 337 354 512 524 587 928 1026 1056 1111 1127 1154 1224 1373 1396 1414 1423 1431 1445 1570 1590 2852 2870 2894 2921 2956 3009 3293 3386 3437", "poses_and_their_eV_above_it_on_the_structures_mesh": [["Ta to 2 N and 4 Ta", 0.0], ["Ta to 2 N and 4 Ta; N to 1 Ta", 0.05]], "structure_Å": "Ta1 0.00 0.00 1.03; C2 -1.21 2.12 2.85; H3 -2.09 1.58 2.45; H4 -1.22 2.03 3.95; H5 -1.32 3.19 2.59; N6 0.01 1.58 2.29; C7 1.19 2.24 2.84; H8 2.11 1.83 2.42; H9 1.17 3.33 2.60; H10 1.21 2.14 3.95; N11 0.35 -1.57 2.67; H12 1.24 -2.01 2.38; H13 -0.37 -2.30 2.66; H14 0.46 -1.22 3.63; Ta(s) -1.71 0.16 -1.27; Ta(s) 0.29 -2.53 -0.89; Ta(s) 0.23 2.75 -0.87; N(s) 0.35 0.69 -0.89; Ta(s) 2.44 0.05 -0.48; N(s) -1.20 -1.44 0.15"}, "run_times": ["a search for a fragment's poses with the learned potential PET-MAD (110 atoms): 1,008 s on 16 vCPUs (Intel Xeon).", "relaxations with a learned potential, and not DFT (110 atoms): 37 s on one shared H100.", "rev-vdW-DF2 relaxation of a slab, 6 runs (96 to 110 atoms): 72 to 1,049 s each on 16 vCPUs (AMD EPYC, Intel Xeon).", "rev-vdW-DF2 single point on a slab, with a search for lower electronic states, 4 runs (96 to 110 atoms): 88 to 902 s each on 16 vCPUs (AMD EPYC, Intel Xeon).", "r²SCAN+rVV10 single point on a slab, with a search for lower electronic states, 2 runs (96 to 110 atoms): 280 to 439 s each on 16 vCPUs (AMD EPYC, Intel Xeon).", "optB88-vdW single point on a slab, with a search for lower electronic states, 2 runs (96 to 110 atoms): 127 to 408 s each on 16 vCPUs (Intel Xeon).", "RPBE single point on a slab, with a search for lower electronic states, 2 runs (96 to 110 atoms): 103 to 154 s each on 16 vCPUs (Intel Xeon).", "rev-vdW-DF2 force constants of an adsorbate by finite differences in the DFT code, 3 runs (110 atoms): 949 to 2,585 s each on 16 vCPUs (AMD EPYC, Intel Xeon)."]}